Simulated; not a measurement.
{"formula": "CsNa2Cl3", "space_group": "Immm", "property": "spin–orbit splittings at the band edges", "method": {"name": "r²SCAN with spin–orbit coupling", "program": "dft", "known_error": "In our tests on 11 semiconductors with no atom heavier than tellurium, r²SCAN's split-off energies were typically 5% under the measured ones (in Carrier and Wei, arXiv:cond-mat/0403409), while its gaps are usually too narrow, and its spin splittings have had only one test against measurement (Sakano et al., arXiv:1205.3005)."}, "notes": ["The bands, and so the gap, were made self-consistent with spin–orbit coupling, with no atom moved.", "The crystal has an inversion, which with time reversal keeps every level twofold, so no band's spins are split.", "The remaining notes are on the crystal's structure and ground state.", "The gap of a halide in r²SCAN+rVV10 is typically 25 to 35% too narrow, by our tests."], "caution": "The crystal's structure or ground state is in some doubt; see the notes after the results.", "values": {"r²SCAN_gap_without_the_coupling_eV": 5.5, "r²SCAN_gap_with_the_coupling_eV": 5.48, "valence_top_at": "Γ", "conduction_bottom_at": "Γ", "valence_spin_splitting_meV": 0, "valence_spin_splitting_coefficient_α_eV_Å": 0, "conduction_spin_splitting_meV": 0, "conduction_spin_splitting_coefficient_α_eV_Å": 0}, "structure": {"cell": {"a": 4.419, "b": 5.528, "c": 14.101}, "sites": [["Cs", "2a", 0, 0, 0], ["Na", "4i", 0, 0, 0.3101], ["Cl", "2c", 0.5, 0.5, 0], ["Cl", "4j", 0.5, 0, 0.1986]], "relaxed_in": "r²SCAN+rVV10", "starting_structure": "a calculated one, made by putting other elements into a structure from the Materials Project or the Crystallography Open Database and relaxing it with the learned potential PET-OMat"}, "ground_state": {"method": "r²SCAN+rVV10", "program": "dft", "energy_above_hull_meV_per_atom": 34, "magnetic_order": "none"}, "notes_on_the_results": {"notes": ["Without the coupling, neither edge is a threefold level that lies clear of the other bands, so no split-off energy is given.", "The remaining notes are on the crystal's structure and ground state.", "Learned potentials relaxed some other structures of this formula and put them higher, and DFT didn't calculate them, so one may still be lower."]}, "run_times": {"this_property": ["r²SCAN single point, 2 runs (6 atoms): 6 s (48 k-points) and 13 s (240 k-points) on 4 vCPUs (Intel Xeon).", "r²SCAN single point with band energies, 2 runs (6 atoms, 48 k-points): 8 s (bands at 4 k-points) and 13 s (bands at 78 k-points) on 4 vCPUs (Intel Xeon).", "r²SCAN+SOC single point with band energies (6 atoms, 48 k-points, with a search for the band edges over many further k-points): 8 s on 16 vCPUs (Intel Xeon).", "Together these used 4.8 vCPU-minutes."]}}